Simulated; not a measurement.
{"material": "amorphous SiO₂/largely crystalline HfO₂ with an oxide layer of Nd, at 3.6×10¹⁴ cations/cm²", "family": "thinner and thicker dipole layers between amorphous silica and largely crystalline hafnia", "design": {"dopant": "Nd", "codopant": null, "share": 50, "cations": 4}, "added_cations_1e14_per_cm2": {"Nd": 3.63}, "method": "Learned potentials made this structure. NEP89 quenched the two films, and PET-MAD relaxed them, and then, with every mass set to 25 u, melted the middle of the stack at 5000 K, held it at 3200 K for 4.5 ps, cooled it to 1400 K in 9 ps and then to 100 K, and relaxed it. r²SCAN in our DFT code at 500 eV (PAW, Γ point, dipole correction) then relaxed it for up to 12 steps, towards 0.12 eV/Å. Atoms tagged 0 stayed where the potentials put them, and those tagged 2 moved as one body. The undoped stacks' and crystalline oxides' values were calculated beforehand in our DFT code, with the same PAW files. A threshold shift is the vacuum step of a blank, which is the same stack with a layer of HfO₂, less this stack's. The learned potential is poor for open 4f shells, so it melted La in place of Nd, and only the DFT relaxation tells the two apart. There Nd is trivalent, with its 4f electrons held in the core, so their levels are left out of the gap. The blank's layer has as many cations as this one. What HSE06 adds to the blank is taken from a blank with eight. No cell was tested for whether bonds still join the silica to the hafnia.", "check_against_measurements": "At this dose the method failed its check. With La, Al and Y, mean shifts from the blank were 0.165 V off, where predicting no shift gives 0.166, though the three came out in the measured order. From the stack with no layer, which wasn't the check's zero, they were 0.05 V off. The measured values were interpolated or scaled from other doses, and the other elements and quantities are unchecked at this one. No measured shift was compared for Nd.", "limits": "There is no silicon channel, gate metal or fixed charge, and the layer was put at the interface by hand. The potentials have no explicit long-range electrostatics. PET-MAD's energies favour large dipoles more than r²SCAN's do, so it probably exaggerates differences between layers. The slab's free faces can set its gap. The melt's height is fixed by an assumed volume for each oxide, which the added thickness mostly repeats.", "note": "This is one small glass. Its step scatters from glass to glass by 0.6 to 1.2 V, depending on the layer, so only the mean of many is a prediction. A state's shares are as our DFT code divides it among the atoms, and another division would give other shares.", "caution": "Some of these results are doubtful; see the notes after them.", "zero_of_the_shifts": "The blank only adds HfO₂ to HfO₂, which should shift nothing, yet its vacuum step lies 0.21 ± 0.05 V from that of the stack with no layer, for an unknown cause. So the zero of these shifts is unsure by about that much, and those from the blank were mostly more negative than the measured ones.", "threshold_shift_of_all_cells_V": {"mean": -0.3, "standard_error": 0.073, "cells": 127, "mean_from_the_stack_with_no_layer": -0.086}, "r2SCAN": {"vacuum_step_hafnia_less_silica_eV": -0.895, "slab_gap_eV": 4.26, "highest_filled_state_shares": {"O": 0.95, "Si": 0.0, "Hf": 0.05, "Nd": 0.0}, "lowest_empty_state_shares": {"O": 0.46, "Si": 0.01, "Hf": 0.51, "Nd": 0.02}, "threshold_shift_V": 0.235, "largest_force_left_eV_per_angstrom": 0.113, "dopants": {"Nd": {"effective_coordination_number": 4.3, "oxygen_bond_angstrom": 2.322, "share_of_its_oxygens_on_Si": 0.43, "share_of_its_oxygens_on_Hf": 0.64}}, "Si_O_Si_bridges": 40, "oxygens_on_one_Si": 16, "O_O_bonds": 0}, "structure_from_the_learned_potentials": {"cell_angstrom": [10.5, 10.5, 28.0], "elements": "O O Si O O Si O O O O Si Si O Si O O Si Si Si O Si O O O Si Si O O O O Si Si O O O O Si O O O O O Si O Si Si O Si O O O O Si O O O O O O O O Si O Si Si Si O O Si O O O O O Hf O O O O O O Hf Hf Hf Hf O Hf Hf O O O O O O O Hf O Hf O O O O O O Hf O Hf Hf O O Hf O Hf O O O O O Hf Hf Hf O O Hf O O O Hf O O O Hf Hf O O Hf O O O O Hf Hf O O O O Nd O O Nd Nd O Nd O", "tags": "1001110011011110011100101001010001101000000101000011000101100111111101012112212121111221111122222121122112221122212211111111222211122122121122221111111111", "positions_angstrom": [[6.077, 6.524, 11.126], [4.109, 6.675, 7.376], [1.584, 4.051, 7.9], [8.801, 9.796, 12.274], [5.297, 8.148, 12.942], [1.013, 7.092, 11.579], [2.352, 7.379, 5.623], [8.678, 5.124, 7.517], [3.696, 2.134, 9.985], [8.891, 3.464, 9.643], [1.629, 8.667, 6.344], [6.174, 6.759, 12.728], [5.554, 9.262, 15.142], [1.534, 8.994, 9.514], [8.576, 2.842, 12.147], [1.655, 8.47, 7.97], [7.398, 9.168, 8.433], [4.318, 8.771, 14.129], [6.521, 0.2, 10.641], [8.927, 3.44, 16.624], [3.836, 0.393, 6.201], [2.869, 3.189, 7.432], [9.638, 0.705, 16.735], [0.127, 3.354, 7.735], [2.136, 6.481, 14.313], [7.943, 5.652, 6.153], [7.91, 9.407, 5.333], [0.082, 9.447, 10.14], [6.96, 10.434, 7.512], [2.001, 7.753, 10.465], [5.672, 6.67, 7.796], [6.789, 10.482, 5.892], [5.194, 10.15, 5.651], [2.48, 10.284, 9.737], [6.3, 0.156, 12.226], [5.534, 3.272, 6.558], [10.319, 9.71, 11.766], [0.074, 8.82, 5.856], [6.182, 8.06, 8.492], [6.534, 6.389, 6.465], [7.602, 4.289, 5.28], [2.514, 9.981, 5.949], [3.943, 3.288, 6.202], [5.076, 10.414, 9.997], [9.007, 8.393, 6.058], [8.484, 10.478, 15.848], [3.984, 0.674, 7.807], [2.973, 6.073, 6.37], [8.116, 2.613, 7.183], [3.692, 1.853, 5.448], [10.468, 6.046, 10.998], [2.368, 3.181, 11.966], [9.042, 3.619, 8.031], [3.614, 4.779, 5.548], [7.008, 1.477, 5.247], [4.132, 4.694, 10.597], [8.846, 6.849, 5.506], [3.425, 10.012, 13.732], [5.706, 5.357, 13.382], [8.65, 8.45, 7.657], [5.913, 5.393, 8.764], [3.793, 0.64, 9.386], [7.114, 1.62, 10.176], [7.792, 2.942, 10.752], [3.031, 3.504, 10.529], [5.658, 5.163, 10.349], [1.816, 4.058, 9.549], [6.62, 4.017, 10.905], [7.038, 2.917, 6.017], [7.554, 9.626, 9.958], [1.665, 5.462, 7.122], [9.373, 9.576, 19.12], [0.532, 6.009, 22.746], [3.832, 2.618, 18.991], [2.65, 4.602, 18.581], [8.172, 7.75, 20.738], [5.451, 0.755, 20.933], [9.36, 5.755, 19.076], [8.216, 2.498, 22.692], [4.292, 9.587, 19.055], [0.526, 2.509, 22.752], [7.301, 9.54, 13.482], [4.682, 4.867, 15.079], [9.314, 6.912, 14.572], [5.689, 6.395, 17.739], [0.524, 9.512, 22.753], [6.924, 4.25, 22.319], [2.893, 7.914, 18.66], [4.188, 7.859, 17.14], [2.709, 5.039, 14.761], [1.644, 6.405, 18.355], [4.173, 6.113, 19.14], [8.172, 4.247, 20.734], [8.216, 9.495, 22.698], [5.451, 4.255, 20.929], [1.674, 7.76, 22.324], [0.201, 0.757, 20.936], [2.944, 0.668, 18.451], [2.922, 7.766, 20.737], [0.401, 2.614, 14.589], [7.375, 10.385, 17.062], [8.172, 0.746, 20.74], [5.451, 7.758, 20.931], [9.576, 2.408, 19.063], [5.365, 2.798, 17.544], [0.199, 7.759, 20.937], [4.336, 2.505, 21.218], [6.922, 7.75, 22.322], [6.694, 8.033, 18.024], [6.569, 4.618, 18.095], [1.672, 0.76, 22.327], [8.221, 5.994, 22.692], [9.587, 2.504, 21.221], [4.654, 0.856, 17.244], [5.775, 2.503, 22.746], [2.967, 9.511, 22.697], [1.864, 6.253, 12.703], [1.75, 9.475, 18.361], [8.444, 4.087, 18.489], [5.505, 9.433, 17.23], [0.323, 2.464, 16.537], [1.132, 3.82, 17.715], [8.79, 6.482, 16.321], [8.472, 0.77, 18.652], [2.922, 4.258, 20.733], [2.972, 6.01, 22.688], [2.97, 2.513, 22.695], [9.589, 6.004, 21.22], [7.588, 7.392, 13.312], [0.311, 8.281, 12.466], [3.395, 7.496, 14.546], [9.585, 9.506, 21.224], [6.921, 0.75, 22.324], [8.784, 9.044, 15.148], [5.778, 6.003, 22.743], [4.339, 6.006, 21.215], [5.821, 6.209, 15.817], [0.201, 4.254, 20.935], [4.072, 4.474, 17.121], [0.793, 7.0, 15.038], [1.677, 4.257, 22.322], [4.335, 9.507, 21.222], [5.774, 9.503, 22.75], [2.922, 0.764, 20.74], [1.952, 1.336, 16.874], [0.666, 0.468, 12.276], [9.915, 7.61, 17.968], [5.702, 3.17, 15.52], [6.988, 2.188, 18.519], [7.975, 3.324, 14.468], [0.126, 4.101, 12.055], [7.824, 0.788, 14.611], [2.168, 1.356, 13.591], [9.297, 5.107, 13.76]]}, "structure_after_r2SCAN": {"cell_angstrom": [10.5, 10.5, 28.0], "elements": "O O Si O O Si O O O O Si Si O Si O O Si Si Si O Si O O O Si Si O O O O Si Si O O O O Si O O O O O Si O Si Si O Si O O O O Si O O O O O O O O Si O Si Si Si O O Si O O O O O Hf O O O O O O Hf Hf Hf Hf O Hf Hf O O O O O O O Hf O Hf O O O O O O Hf O Hf Hf O O Hf O Hf O O O O O Hf Hf Hf O O Hf O O O Hf O O O Hf Hf O O Hf O O O O Hf Hf O O O O Nd O O Nd Nd O Nd O", "tags": "1001110011011110011100101001010001101000000101000011000101100111111101012112212121111221111122222121122112221122212211111111222211122122121122221111111111", "positions_angstrom": [[6.188, 6.536, 11.077], [4.109, 6.675, 7.376], [1.584, 4.051, 7.9], [8.888, 9.828, 12.21], [5.463, 8.196, 12.875], [1.1, 7.058, 11.554], [2.352, 7.379, 5.623], [8.678, 5.124, 7.517], [3.723, 2.162, 9.962], [8.921, 3.506, 9.641], [1.629, 8.667, 6.344], [6.335, 6.798, 12.672], [5.731, 9.28, 15.079], [1.597, 8.988, 9.512], [8.671, 2.9, 12.146], [1.655, 8.47, 7.97], [7.398, 9.168, 8.433], [4.482, 8.819, 14.066], [6.59, 0.223, 10.652], [9.173, 3.471, 16.572], [3.836, 0.393, 6.201], [2.869, 3.189, 7.432], [9.866, 0.735, 16.655], [0.127, 3.354, 7.735], [2.32, 6.495, 14.27], [7.943, 5.652, 6.153], [7.91, 9.407, 5.333], [0.142, 9.431, 10.12], [6.96, 10.434, 7.512], [2.081, 7.752, 10.456], [5.672, 6.67, 7.796], [6.789, 10.482, 5.892], [5.194, 10.15, 5.651], [2.542, 10.274, 9.743], [6.404, 0.197, 12.242], [5.534, 3.272, 6.558], [10.404, 9.672, 11.744], [0.074, 8.82, 5.856], [6.182, 8.06, 8.492], [6.534, 6.389, 6.465], [7.602, 4.289, 5.28], [2.514, 9.981, 5.949], [3.943, 3.288, 6.202], [5.131, 10.48, 10.023], [9.007, 8.393, 6.058], [8.703, 10.502, 15.789], [3.984, 0.674, 7.807], [2.973, 6.073, 6.37], [8.116, 2.613, 7.183], [3.692, 1.853, 5.448], [10.567, 6.012, 10.964], [2.381, 3.165, 11.948], [9.042, 3.619, 8.031], [3.614, 4.779, 5.548], [7.008, 1.477, 5.247], [4.168, 4.707, 10.635], [8.846, 6.849, 5.506], [3.602, 10.078, 13.712], [5.86, 5.4, 13.324], [8.65, 8.45, 7.657], [5.913, 5.393, 8.764], [3.835, 0.657, 9.389], [7.233, 1.619, 10.188], [7.856, 2.968, 10.763], [3.061, 3.526, 10.519], [5.699, 5.165, 10.355], [1.848, 4.072, 9.542], [6.638, 3.993, 10.9], [7.038, 2.917, 6.017], [7.576, 9.617, 9.955], [1.665, 5.462, 7.122], [9.643, 9.573, 19.044], [0.793, 6.014, 22.682], [4.095, 2.63, 18.931], [2.914, 4.609, 18.524], [8.433, 7.755, 20.673], [5.712, 0.76, 20.868], [9.625, 5.761, 19.025], [8.477, 2.503, 22.627], [4.551, 9.603, 18.987], [0.787, 2.514, 22.687], [7.432, 9.561, 13.459], [4.91, 4.885, 15.036], [9.504, 6.944, 14.552], [5.952, 6.414, 17.675], [0.786, 9.517, 22.688], [7.185, 4.254, 22.254], [3.162, 7.922, 18.597], [4.438, 7.862, 17.066], [2.929, 5.073, 14.733], [1.899, 6.426, 18.3], [4.432, 6.12, 19.074], [8.433, 4.252, 20.669], [8.477, 9.5, 22.633], [5.712, 4.26, 20.864], [1.935, 7.765, 22.259], [0.462, 0.762, 20.871], [3.196, 0.686, 18.38], [3.183, 7.771, 20.672], [0.575, 2.627, 14.534], [7.611, 10.387, 17.01], [8.433, 0.752, 20.675], [5.712, 7.763, 20.866], [9.842, 2.408, 18.99], [5.63, 2.811, 17.486], [0.46, 7.764, 20.872], [4.597, 2.51, 21.154], [7.183, 7.755, 22.258], [6.913, 8.061, 17.981], [6.82, 4.632, 18.043], [1.933, 0.764, 22.262], [8.482, 5.999, 22.628], [9.848, 2.509, 21.156], [4.894, 0.879, 17.178], [6.036, 2.508, 22.682], [3.228, 9.516, 22.632], [1.969, 6.234, 12.677], [2.015, 9.473, 18.295], [8.69, 4.102, 18.448], [5.736, 9.444, 17.164], [0.552, 2.501, 16.49], [1.397, 3.842, 17.66], [9.042, 6.587, 16.329], [8.731, 0.766, 18.592], [3.184, 4.263, 20.668], [3.234, 6.015, 22.623], [3.231, 2.518, 22.63], [9.85, 6.009, 21.156], [7.75, 7.411, 13.262], [0.356, 8.23, 12.44], [3.567, 7.534, 14.459], [9.846, 9.512, 21.159], [7.182, 0.755, 22.259], [8.983, 9.084, 15.057], [6.04, 6.008, 22.678], [4.6, 6.011, 21.15], [6.066, 6.222, 15.754], [0.462, 4.259, 20.87], [4.321, 4.472, 17.057], [0.989, 7.026, 15.013], [1.938, 4.262, 22.257], [4.596, 9.512, 21.157], [6.035, 9.508, 22.685], [3.183, 0.769, 20.675], [2.168, 1.348, 16.83], [0.782, 0.4, 12.263], [10.256, 7.601, 17.955], [5.996, 3.215, 15.464], [7.25, 2.198, 18.459], [8.193, 3.284, 14.479], [0.191, 4.128, 12.085], [8.017, 0.832, 14.579], [2.257, 1.35, 13.502], [9.464, 5.114, 13.792]]}, "notes_on_the_results": {"known_limit": "Where our DFT code holds a lanthanide's 4f shell in the core, it uses pslibrary's PAW files with an added f projector. That projector was set by agreement with VASP, so a repeat in VASP isn't wholly independent. "}, "run_times": ["melt and quench of 2 cells with the learned potential PET-MAD, 64 runs (154 atoms): 2,499 to 5,071 s each on 4 vCPUs (AMD EPYC, Intel Xeon).", "r²SCAN relaxation in our DFT code, 127 runs (154 atoms): 107 to 627 s each on 16 vCPUs (AMD EPYC, Intel Xeon).", "HSE06 single point in our DFT code, 4 runs (154 atoms): 523 to 857 s each on 16 vCPUs (AMD EPYC, Intel Xeon)."]}